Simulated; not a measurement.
{"formula": "Mg2Cu2Zn", "space_group": "C2/c", "property": "electric field gradients and quadrupole couplings", "method": {"name": "r²SCAN", "program": "dft", "known_error": "In our tests on 74 crystals, 83 quadrupole couplings of various elements lay typically 10% from the measured ones, and within 25% four times in five, though small ones can be far off."}, "notes": ["The gradients are for atoms at rest. Vzz is the tensor's principal value of largest size. A coupling is the size of eQVzz/h, for the isotope's tabulated quadrupole moment Q (Stone, IAEA, INDC(NDS)-0833, 2021)."], "caution": "Some of these results are doubtful; see the notes after them.", "values": {"sites": {"Mg": {"Vzz_1e21_V_per_m2": 0.76, "asymmetry": 0.84, "isotope": "25Mg", "quadrupole_coupling_size_MHz": 3.66, "highest_NQR_line_MHz": 0.995}, "Cu": {"Vzz_1e21_V_per_m2": -4.11, "asymmetry": 0.78, "Vzz_axis": "towards a neighbouring Cu", "isotope": "63Cu", "quadrupole_coupling_size_MHz": 21.9, "highest_NQR_line_MHz": 12.0}, "Zn": {"Vzz_1e21_V_per_m2": -4.37, "asymmetry": 0.36, "isotope": "67Zn", "quadrupole_coupling_size_MHz": 12.9, "highest_NQR_line_MHz": 3.77}}}, "structure": {"cell": {"a": 8.869, "b": 5.123, "c": 7.134, "beta": 104.65}, "sites": [["Mg", "8f", 0.1542, 0.1349, 0.1487], ["Cu", "8f", 0.129, 0.364, 0.4918], ["Zn", "4e", 0, 0.6834, 0.25]], "relaxed_in": "r²SCAN", "starting_structure": "a calculated one from the Alexandria database"}, "ground_state": {"method": "r²SCAN", "program": "dft", "energy_above_hull_meV_per_atom": 59, "magnetic_order": "none"}, "notes_on_the_results": {"notes": ["By Löwdin's projections, Cu's d orbitals hold 9.84 electrons, and dxy + dx²−y² − (dxz + dyz)/2 − dz² is +0.03, with z along the axis of Vzz. These counts move charge from anions to cations, so they compare only between sites with like neighbours, and to about 0.03 electron. A positive imbalance makes Vzz more positive, but uneven p orbitals, which aren't counted, often outweigh it.", "At Mg and Zn, a coarser mesh of k-points may change the gradient by up to a quarter, or by 0.04 × 10²¹ V/m² where it is small.", "Where the asymmetry is near 1, Vzz's sign and axis say little."]}, "run_times": {"this_property": ["r²SCAN single point with electric field gradients, 2 runs (10 atoms): 21 s (1,323 k-points) and 40 s (2,560 k-points) on 16 vCPUs (AMD EPYC).", "r²SCAN single point (10 atoms, 576 k-points): 18 s on 16 vCPUs (AMD EPYC).", "Together these used 21 vCPU-minutes."]}}